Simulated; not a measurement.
{"formula": "BaIr4S8", "space_group": "C2/m", "property": "Mössbauer parameters", "of": {"nucleus": "193Ir"}, "method": {"name": "r²SCAN", "program": "dft", "known_error": "These runs use's own PAW data, which differ from the ground state's."}, "notes": ["Spin–orbit coupling is left out, which can move the gradients at and beside Ir. In our tests it moved some heavy elements' by next to nothing, and Bi's in Bi₂Se₃ by over half.", "The remaining notes are on the crystal's structure and ground state.", "The gap in r²SCAN is typically 20 to 30% too narrow, by our tests."], "structure": {"cell": {"a": 15.326, "b": 3.638, "c": 11.002, "beta": 128.4}, "sites": [["Ba", "2a", 0, 0, 0], ["Ir", "4i", 0.1324, 0, 0.4658], ["Ir", "4i", 0.3357, 0, 0.1819], ["S", "4i", 0.0477, 0, 0.761], ["S", "4i", 0.2954, 0, 0.9309], ["S", "4i", 0.3341, 0, 0.6493], ["S", "4i", 0.3949, 0, 0.4291]], "relaxed_in": "r²SCAN", "starting_structure": "a calculated one from the Alexandria database"}, "values": {"sites": {"Ir1": {"isomer_shift_mm_per_s": -0.48, "quadrupole_splitting_mm_per_s": 0.95, "Vzz_1e21_V_per_m2": 5.7, "asymmetry": 0.69, "Vzz_axis": "at 87° to its shortest bond (to S)"}, "Ir2": {"isomer_shift_mm_per_s": -0.5, "quadrupole_splitting_mm_per_s": 1.72, "Vzz_1e21_V_per_m2": 10.5, "asymmetry": 0.61, "Vzz_axis": "at 89° to its shortest bond (to S)"}}, "mean_isomer_shift_mm_per_s": -0.49}, "ground_state": {"method": "r²SCAN", "program": "dft", "energy_above_hull_meV_per_atom": 0, "magnetic_order": "none"}, "notes_on_the_results": {"notes": ["The parameters are for atoms at rest. Velocities are for the γ ray of 73 keV. The splitting has the sign of eQVzz, for the ground level's tabulated quadrupole moment Q of +751 mb (Stone, IAEA, INDC(NDS)-0833, 2021). A site's number counts its element's sites in the structure's order.", "By Löwdin's projections in the DFT code, Ir1's d orbitals hold 7.80 electrons, and dxy + dx²−y² − (dxz + dyz)/2 − dz² is −0.08, with z along the axis of Vzz; Ir2's d orbitals hold 7.83 electrons, and dxy + dx²−y² − (dxz + dyz)/2 − dz² is −0.05, with z along the axis of Vzz. These counts move charge from anions to cations, so they compare only between sites with like neighbours, and to about 0.03 electron. A positive imbalance makes Vzz more positive, but uneven p orbitals, which aren't counted, often outweigh it.", "The isomer shift is against Ir metal, from the density at the nucleus by a straight line that is fitted to the measured shifts of 7 sites. So few sites make the known error itself unsure, and five of them are complex ions, which we calculated in salts of our own choice."]}, "run_times": {"this_property": ["r²SCAN single point with electric field gradients (13 atoms, 180 k-points): 19 s on 4 vCPUs (Intel Xeon).", "r²SCAN single point (13 atoms, 180 k-points): 28 s on 4 vCPUs (AMD EPYC).", "Together these used 3.1 vCPU-minutes."]}}